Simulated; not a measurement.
{"formula": "CaAlTaO5", "space_group": "C2/c", "property": "Seebeck coefficient against doping and temperature", "of": {"carriers": "electrons"}, "method": {"name": "Boltzmann equation at a constant relaxation time, on r²SCAN's bands with spin–orbit coupling", "program": "The DFT code and BoltzTraP2 26.3.1"}, "notes": ["BoltzTraP2 interpolated the bands from 266 k-points that symmetry leaves distinct, and misses further points near the edges by about 1 meV.", "Each mass is that of one parabolic band with as many electrons and the same conductivity or Seebeck coefficient.", "While one sign of carrier conducts, the coefficient depends on how the relaxation time changes with energy, and not on its length. The second set of values has scattering in proportion to the density of states, which in doped crystals missed measurements by more, nearly always falling short, and sometimes had the wrong sign.", "Doping only moves the Fermi level in the static crystal's bands, which is crude at 10²¹ per cm³. Phonon drag and polarons are left out, and whether the crystal can be so doped or so heated isn't calculated.", "The remaining notes are on the crystal's structure and ground state.", "In a wide-gap oxide of Ti, V, Nb, Ta, Mo or W, the gap in r²SCAN is typically 0 to 15% below the measured edge of absorption, by our tests."], "caution": "Some of these results are doubtful; see the notes after them.", "values": {"net_doping_per_cm3": [1e+18, 1e+19, 1e+20, 1e+21], "seebeck_coefficient_microvolt_per_K": {"300 K": [-616, -420, -239, -102], "600 K": [-734, -536, -340, -160], "900 K": [-784, -586, -388, -197]}, "seebeck_coefficient_with_scattering_by_density_of_states_microvolt_per_K": {"300 K": [-507, -311, -134, -68], "600 K": [-649, -452, -263, -126], "900 K": [-726, -528, -333, -162]}, "seebeck_coefficient_by_axis_microvolt_per_K": {"best conducting": {"300 K": [-627, -431, -250, -110], "600 K": [-745, -547, -351, -167], "900 K": [-792, -594, -396, -203]}, "second": {"300 K": [-586, -389, -204, -40], "600 K": [-667, -469, -272, -78], "900 K": [-705, -506, -308, -111]}, "third": {"300 K": [-549, -352, -163, 7], "600 K": [-630, -432, -234, -45], "900 K": [-680, -482, -284, -98]}}, "conductivity_over_relaxation_time_1e18_per_ohm_m_s": {"300 K": [0.021, 0.21, 2.0, 16], "600 K": [0.017, 0.17, 1.7, 15], "900 K": [0.015, 0.15, 1.5, 14]}, "conductivity_over_relaxation_time_by_axis_1e18_per_ohm_m_s": {"best conducting": {"300 K": [0.05, 0.49, 4.8, 44], "600 K": [0.045, 0.45, 4.4, 43], "900 K": [0.042, 0.42, 4.2, 41]}, "second": {"300 K": [0.0084, 0.083, 0.76, 4.1], "600 K": [0.0047, 0.046, 0.44, 2.8], "900 K": [0.003, 0.03, 0.29, 2.0]}, "third": {"300 K": [0.0044, 0.043, 0.36, 1.0], "600 K": [0.0018, 0.018, 0.16, 0.75], "900 K": [0.00097, 0.0096, 0.091, 0.56]}}, "fermi_level_above_the_conduction_band_bottom_eV": {"300 K": [-0.11, -0.05, 0.02, 0.12], "600 K": [-0.3, -0.18, -0.06, 0.09], "900 K": [-0.51, -0.33, -0.15, 0.06]}, "conductivity_mass_in_electron_masses": {"300 K": [1.4, 1.4, 1.4, 1.7], "600 K": [1.7, 1.7, 1.7, 1.8], "900 K": [1.8, 1.8, 1.8, 1.9]}, "seebeck_mass_in_electron_masses": {"300 K": [2.6, 2.6, 2.9, 3.7], "600 K": [3.2, 3.2, 3.3, 3.4], "900 K": [3.2, 3.2, 3.2, 3.1]}, "highest_power_factor_over_relaxation_time_1e10_W_per_m_K2_s": {"300 K": 18, "600 K": 39, "900 K": 56}, "doping_at_that_power_factor_per_cm3": {"300 K": 7e+20, "600 K": 1e+21, "900 K": 1e+21}, "seebeck_coefficient_at_that_power_factor_microvolt_per_K": {"300 K": -122, "600 K": -160, "900 K": -197}, "gap_of_these_bands_eV": 4.43}, "structure": {"cell": {"a": 6.719, "b": 8.939, "c": 7.368, "beta": 114.4}, "sites": [["Ca", "4e", 0, 0.3325, 0.25], ["Al", "4e", 0, 0.6835, 0.25], ["Ta", "4a", 0, 0, 0], ["O", "4e", 0, 0.0744, 0.25], ["O", "8f", 0.1037, 0.2038, 0.6128], ["O", "8f", 0.1913, 0.4419, 0.9127]], "relaxed_in": "r²SCAN", "starting_structure": "a calculated one from the Materials Project"}, "ground_state": {"method": "r²SCAN", "program": "dft", "energy_above_hull_meV_per_atom": 7, "magnetic_order": "none"}, "notes_on_the_results": {"notes": ["The bands have a gap of 4.43 eV, against a gap of 4.49 eV without spin–orbit coupling.", "Within 0.3 eV of their bottom, the conduction bands have minima at Γ (one valley), at the zone-boundary point k = (0, 1, 0) (one valley, 0.05 eV higher) and at Γ (one valley, 0.29 eV higher). Here k is in the reciprocal axes of the conventional cell. Valleys with a barrier of under 15 meV between them count as one.", "The values without an axis are for grains of all orientations side by side. In so low a symmetry the axes are the conductivity's principal ones, which are found anew at each doping and temperature. It can conduct under 5% as well along the second and along the third as it does at best, so the coefficient there is of little use.", "The highest power factor is sought among the dopings of 10¹⁷ to 10²¹ per cm³ that give the coefficient the carriers' own sign, and leave the Fermi level within 0.5 eV of the gap. At 600 and 900 K it is still rising at one of those limits."], "on_the_method": {"known_error": "In our only tests with gaps over 1 eV in r²SCAN, on three oxides and TiCoSb, whose gaps reach 2.2 eV, it fell short of all 14 measured coefficients, typically by a third."}}, "run_times": {"this_property": ["r²SCAN+SOC single point with band energies, 2 runs (16 atoms, 48 k-points): 29 s (bands at 72 k-points) and 61 s (bands at 230 k-points) on 16 vCPUs (AMD EPYC).", "BoltzTraP2, band interpolation and Boltzmann transport (16 atoms, 16 bands, 266 irreducible k-points): 7 s on 4 vCPUs (Intel Xeon).", "BoltzTraP2, band interpolation and search for valleys (16 atoms, 16 bands, 266 irreducible k-points): 2 s on 4 vCPUs (Intel Xeon).", "Together these used 25 vCPU-minutes."]}}